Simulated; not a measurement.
{"formula": "Li3TiPt4", "space_group": "I4/mmm", "property": "electric field gradients and quadrupole couplings", "method": {"name": "r²SCAN", "program": "dft", "known_error": "These runs use's own PAW data, which differ from the ground state's."}, "notes": ["The gradients are for atoms at rest. Vzz is the tensor's principal value of largest size. A coupling is the size of eQVzz/h, for the isotope's tabulated quadrupole moment Q (Stone, IAEA, INDC(NDS)-0833, 2021). A site's number counts its element's sites in the structure's order.", "Spin–orbit coupling is left out, which can move the gradients at and beside Pt. In our tests it moved some heavy elements' by next to nothing, and Bi's in Bi₂Se₃ by over half.", "We haven't compared a gradient at Pt with measurement, so the known error doesn't cover it."], "caution": "Some of these results are doubtful; see the notes after them.", "structure": {"cell": {"a": 4.221, "c": 11.954}, "sites": [["Li", "2a", 0, 0, 0], ["Li", "4e", 0, 0, 0.2453], ["Ti", "2b", 0, 0, 0.5], ["Pt", "8g", 0, 0.5, 0.1278]], "relaxed_in": "r²SCAN", "starting_structure": "a calculated one from the Alexandria database"}, "values": {"sites": {"Li1": {"Vzz_1e21_V_per_m2": -0.02}, "Li2": {"Vzz_1e21_V_per_m2": 0.01}, "Ti": {"Vzz_1e21_V_per_m2": -0.38, "asymmetry": 0.0, "isotope": "49Ti", "quadrupole_coupling_size_MHz": 2.29, "highest_NQR_line_MHz": 0.49}, "Pt": {"Vzz_1e21_V_per_m2": -6.83, "asymmetry": 0.53, "Vzz_axis": "at right angles to c"}}}, "ground_state": {"method": "r²SCAN", "program": "dft", "energy_above_hull_meV_per_atom": 13, "magnetic_order": "none"}, "notes_on_the_results": {"notes": ["At Pt, a coarser mesh of k-points changes the gradient by 6%.", "By Löwdin's projections in the DFT code, Pt's d orbitals hold 9.13 electrons, and dxy + dx²−y² − (dxz + dyz)/2 − dz² is −0.10, with z along the axis of Vzz. These counts move charge from anions to cations, so they compare only between sites with like neighbours, and to about 0.03 electron. A positive imbalance makes Vzz more positive, but uneven p orbitals, which aren't counted, often outweigh it.", "The gradient at Pt is what is left of large parts that cancel.", "At Li1, Li2 and Ti, a coarser mesh of k-points may change the gradient by up to a quarter, or by 0.04 × 10²¹ V/m² where it is small.", "At Li1 the asymmetry comes out as 0.00, and 7Li's coupling and highest NQR line as 0.019 and 0.01 MHz. Only Vzz is given as a value, and it shows only that the gradient is near zero, since in a metal so small a one may be mostly the k-mesh's noise.", "At Li2 the asymmetry comes out as 0.00, and 7Li's coupling and highest NQR line as 0.011 and 0.005 MHz. Only Vzz is given as a value, and it shows only that the gradient is near zero, since in a metal so small a one may be mostly the k-mesh's noise."]}, "run_times": {"this_property": ["r²SCAN single point with electric field gradients (8 atoms, 4,000 k-points): 1.8 min on 4 vCPUs (Intel Xeon).", "r²SCAN single point with electric field gradients on a coarser k-mesh as a check (8 atoms, 1,728 k-points): 24 s on 4 vCPUs (Intel Xeon).", "r²SCAN single point (8 atoms, 864 k-points): 13 s on 4 vCPUs (AMD EPYC).", "Together these used 9.8 vCPU-minutes."]}}